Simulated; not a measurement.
{"reaction": "SeI2 + H2O → SeI(OH) + HI", "what": "Exchange of I in selenium diiodide with H2O, in the gas", "ligands": {"OH": "hydroxo"}, "about": "Each species is calculated as one uncharged molecule in vacuum, in its lowest form found, whatever its form in a real solid, liquid or vapour. Molecules are chosen to fill series, and some have never been made.", "series": ["Exchange of I in MI2 with H2O, in the gas", "Exchange of X in SeX2 with H2O, in the gas"], "method": {"program": "The DFT code, in Gaussian basis sets, with all electrons and scalar relativity (X2C).", "structures": "Shapes, conformers and spins were searched with the learned potential OrbMol-v2. The lowest few of each spin were then relaxed in PBE0-D3(BJ), which also gave the harmonic vibrations. That used x2c-TZVPPall on C and H, and the energies' basis on other atoms.", "energies": "Single points on those structures, each with a search for lower electronic states, in x2c-TZVPPall (quadruple zeta from K on) with added diffuse functions, and with no counterpoise correction. Open shells are unrestricted, and so is a singlet where that lowers it. Each species has the spin that is lowest in ωB97M-V, which is the main method. ωB97M(2) is a double hybrid.", "CCSD(T)": "On restricted Hartree–Fock orbitals, in x2c-TZVPPall, plus MP2's change on going to x2c-QZVPPall with added diffuse functions. Hf to Hg instead have cc-pwCVTZ-PP and cc-pwCVQZ-PP, with core potentials. The valence is correlated, with any shells just under it, and the rest is frozen. It isn't extrapolated to a complete basis.", "thermal_terms": "An ideal gas at 1 bar, of rigid rotors with PBE0-D3(BJ)'s unscaled harmonic vibrations. The entropy of modes under about 100 cm⁻¹ is damped by Grimme's formula. Only one conformer counts, so entropies and free energies of floppy molecules are rough. All the methods share these terms, and the spin–orbit shift.", "charges_and_bond_orders": "Intrinsic charges and spin populations come from the DFT code's own form of intrinsic atomic orbitals, and bond orders are Wiberg–Mayer indices in similar orbitals.", "spin_orbit_coupling": "Its shift is that of self-consistent two-component PBE0, in a triple-zeta basis with spin–orbit core potentials on heavy atoms. A light degenerate radical has its first-order lowering instead, and a free F, Cl or Br atom has its hydride's shift plus that lowering (an atom's from the DFT code's built-in PBE atom)."}, "check_against_measurements": "This reaction counts as unchecked, as the check had too few cases like it. On 30 measured exchange enthalpies (nearly all the mean, per ligand, of replacing all of a centre's halides, methyls or hydrides with HF or water), ωB97M-V is off by a mean of 5 kJ/mol (11%), and passes the marks that were set beforehand.", "check_of_the_search": "Of 139 random reactions that were searched again, with 2.5 times the effort and other random starts, 0 of 263 species and 2 of 32 saddles came out over 4 kJ/mol lower. The largest fall in a barrier was 41 kJ/mol (13%). The reaction enthalpies moved by a mean of 0.1 kJ/mol (0.04%). That leaves out 1 whose repeat hadn't ended.", "products_less_reactants": {"enthalpy_at_298_K_kJ_per_mol": {"ωB97M-V": 93.0, "PBE0-D3(BJ)": 101.3, "r²SCAN-D4": 93.1, "ωB97M(2)": 94.7, "CCSD(T)": 99.7}, "agreement": "The 5 values agree on its sign. They span 8 kJ/mol, or 9% of ωB97M-V's.", "its_parts_kJ_per_mol": {"ωB97M-V electronic energy": 99.7, "spin–orbit shift": 2.4, "PBE0-D3(BJ) zero-point energy": -7.2, "heating to 298 K": -1.9}, "PBE0-D3(BJ)_entropy_at_298_K_J_per_mol_K": 5, "ωB97M-V_Gibbs_energy_at_1_bar_kJ_per_mol": {"298 K": 92, "500 K": 90, "700 K": 88}, "D3(BJ)_dispersion's_part_of_PBE0's_value_kJ_per_mol": 3.3}, "barrier": {"path": "One step, in the reactant's spin, in which one molecule of the co-reactant binds to the centre, and passes a hydrogen to the leaving ligand's donor atom. No other mechanism was searched, and one may be faster. Any complex of the two reactants isn't calculated here. Where a Lewis acid meets a base such as NH3 or H2O, the barrier from their complex can be higher by 100 kJ/mol or more.", "search": "It's the lowest found in 16 tries with the learned potential OrbMol-v2, refined in PBE0-D3(BJ). It was followed downhill to both sides in PBE0-D3(BJ) too.", "check_against_measurements": "This kind of step is unchecked, as the check had no such case. A check on 9 measured activation energies (of β-hydride elimination from alkyls of B, Al and Ga, and of the decay of SiH4, Si2H6 and GeH4) missed its marks, as only 5 gave a saddle in PBE0. With ωB97M-V added for such saddles, 9 of the same cases give one, and ωB97M-V is off by a mean of 10 kJ/mol (6.3%), and most on Si2H6, whose saddle lies under its products. Its changes between like molecules are 83% off, and too few are clear for a verdict.", "from_the_separate_reactants_to_the_saddle_without_tunnelling": {"enthalpy_at_298_K_kJ_per_mol": {"ωB97M-V": 127.4, "PBE0-D3(BJ)": 116.1, "r²SCAN-D4": 103.8, "ωB97M(2)": 127.0, "CCSD(T)": 133.4}, "agreement": "The 5 values agree on its sign. They span 30 kJ/mol, or 23% of ωB97M-V's.", "its_parts_kJ_per_mol": {"ωB97M-V electronic energy": 136.5, "spin–orbit shift": 2.1, "PBE0-D3(BJ) zero-point energy": -6.3, "heating to 298 K": -4.9}, "PBE0-D3(BJ)_entropy_at_298_K_J_per_mol_K": -143, "ωB97M-V_Gibbs_energy_at_1_bar_kJ_per_mol": {"298 K": 170, "500 K": 201, "700 K": 231}, "D3(BJ)_dispersion's_part_of_PBE0's_value_kJ_per_mol": -5.2}, "saddle_in_PBE0-D3(BJ)": {"imaginary_wavenumber_cm⁻¹": 784, "breaking": [{"bond": "O–H", "length_Å": 1.264, "order": 0.35}, {"bond": "Se–I", "length_Å": 3.213, "order": 0.17}], "forming": [{"bond": "I–H", "length_Å": 1.851, "order": 0.57}, {"bond": "Se–O", "length_Å": 1.888, "order": 0.74}], "moving_hydrogen's_intrinsic_charge_e": 0.22, "centre's_intrinsic_charge_e": 0.35, "atoms_Å": "Se 0.000 0.000 0.000; I -2.035 0.299 1.467; I 2.165 -1.264 -2.008; O -0.569 -1.643 -0.734; H 0.505 -1.792 -1.383; H -1.265 -1.446 -1.377"}}, "rates": {"method": "Transition-state theory for this one path, with no tunnelling or recrossing, for a free precursor molecule in 100 Pa of the co-reactant. It's capped where the step or its reverse would outrun the collisions of hard spheres 5 Å across. Where the two bind by over about 90 kJ/mol, most of the precursor can be held as their complex, and reacts more slowly than this. It's the forward rate alone, in the high-pressure limit, so a small molecule at a reactor's pressure can be far slower, and a surface far faster. The rates aren't checked against measurements, and an error of 10 kJ/mol changes one 8-fold at 300 °C. The methods share their entropies, whose error can be tenfold too, and isn't in the spread.", "200 °C": {"log10_of_the_rate_per_s": {"ωB97M-V": -11.7, "PBE0-D3(BJ)": -10.4, "r²SCAN-D4": -9.1, "ωB97M(2)": -11.6, "CCSD(T)": -12.4}, "spread_across_methods_in_powers_of_ten": 3.3, "in_ωB97M-V": {"set_by": "the saddle", "ΔH_kJ_per_mol": 128, "log10_of_the_prefactor_of_exp(−ΔH/RT)_per_s": 2.4}}, "300 °C": {"log10_of_the_rate_per_s": {"ωB97M-V": -9.2, "PBE0-D3(BJ)": -8.2, "r²SCAN-D4": -7.1, "ωB97M(2)": -9.2, "CCSD(T)": -9.8}, "spread_across_methods_in_powers_of_ten": 2.7, "in_ωB97M-V": {"set_by": "the saddle", "ΔH_kJ_per_mol": 128, "log10_of_the_prefactor_of_exp(−ΔH/RT)_per_s": 2.5}}, "400 °C": {"log10_of_the_rate_per_s": {"ωB97M-V": -7.4, "PBE0-D3(BJ)": -6.6, "r²SCAN-D4": -5.6, "ωB97M(2)": -7.4, "CCSD(T)": -7.9}, "spread_across_methods_in_powers_of_ten": 2.3, "in_ωB97M-V": {"set_by": "the saddle", "ΔH_kJ_per_mol": 129, "log10_of_the_prefactor_of_exp(−ΔH/RT)_per_s": 2.6}}}, "species": [{"species": "SeI2", "name": "selenium diiodide", "formula": "I2Se", "spin": "singlet", "starts_relaxed": {"by the learned potential": 8, "by DFT, until clearly higher": 3}, "in_PBE0-D3(BJ)": {"bonds_to_the_centre": [{"ligand": "I", "count": 2, "distances_Å": {"Se–I": 2.501}, "bond_order": 1.0, "relaxed_force_constant_N_per_m": 180, "ligand's_intrinsic_charge_e": 0.0}], "angles_degrees": {"I–Se–I": [104]}, "centre's_charge_e": {"intrinsic": 0.0, "Bader": 0.03}, "dipole_moment_D": 0.1, "highest_filled_level_eV": -6.62, "orbital_gap_eV": 3.31, "zero_point_energy_kJ_per_mol": 3.5, "entropy_at_298_K_J_per_mol_K": 331, "strongest_harmonic_infrared_bands_[cm⁻¹,km/mol]": [[254, 13]], "atoms_Å": "Se 0.000 0.000 0.000; I -0.760 -0.463 2.337; I 2.059 -1.396 -0.257"}}, {"species": "H2O", "name": "water", "formula": "H2O", "smiles": "O", "spin": "singlet"}, {"species": "SeI(OH)", "name": "hydroxoiodoselenium", "formula": "HIOSe", "spin": "singlet", "starts_relaxed": {"by the learned potential": 24, "by DFT, until clearly higher": 3}, "in_PBE0-D3(BJ)": {"bonds_to_the_centre": [{"ligand": "I", "count": 1, "distances_Å": {"Se–I": 2.511}, "bond_order": 0.98, "relaxed_force_constant_N_per_m": 177, "ligand's_intrinsic_charge_e": -0.05}, {"ligand": "OH", "count": 1, "distances_Å": {"Se–O": 1.783}, "bond_order": 0.91, "relaxed_force_constant_N_per_m": 364, "ligand's_intrinsic_charge_e": -0.31}], "angles_degrees": {"I–Se–O": [102]}, "centre's_charge_e": {"intrinsic": 0.36, "Bader": 0.53}, "dipole_moment_D": 1.38, "highest_filled_level_eV": -6.62, "orbital_gap_eV": 4.04, "zero_point_energy_kJ_per_mol": 38.9, "entropy_at_298_K_J_per_mol_K": 318, "strongest_harmonic_infrared_bands_[cm⁻¹,km/mol]": [[258, 6], [438, 93], [680, 88], [1121, 58], [3842, 105]], "atoms_Å": "Se 0.000 0.000 0.000; I 0.038 -2.510 -0.006; O -0.923 0.374 -1.479; H -1.858 0.342 -1.253"}}, {"species": "HI", "name": "hydrogen iodide", "formula": "HI", "smiles": "I", "spin": "singlet"}], "run_times": ["search over shapes, conformers and spins, with the learned potential OrbMol-v2, 4 runs (2 to 4 atoms): 10 to 14 s each on 4 vCPUs (AMD EPYC).", "PBE0-D3(BJ) relaxations and vibrations, in the DFT code, 4 runs (2 to 4 atoms): 7 to 166 s each on 4 vCPUs (AMD EPYC).", "single points in four functionals, with PBE0's charges and bond orders, in the DFT code, 5 runs (2 to 6 atoms): 8 to 198 s each on 4 vCPUs (AMD EPYC).", "PBE0 single points without and with spin–orbit coupling, in the DFT code, 5 runs (2 to 6 atoms): 3 to 17 s each on 4 vCPUs (AMD EPYC).", "CCSD(T) in a triple-zeta basis, and MP2 in a quadruple-zeta one, in the DFT code, 2 runs (3 to 4 atoms): 16 to 19 s each on 8 vCPUs (AMD EPYC).", "CCSD(T) in a triple-zeta basis, and MP2 in a quadruple-zeta one, in the DFT code, 2 runs (2 to 3 atoms): 3 s each on 4 vCPUs (AMD EPYC).", "search for the saddle point, with the learned potential OrbMol-v2 (6 atoms): 84 s on 4 vCPUs (AMD EPYC).", "PBE0-D3(BJ) saddle search and vibrations, in the DFT code (6 atoms): 635 s on 4 vCPUs (AMD EPYC).", "CCSD(T) in a triple-zeta basis, and MP2 in a quadruple-zeta one, in the DFT code (6 atoms): 42 s on 16 vCPUs (AMD EPYC)."]}